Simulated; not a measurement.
{"formula": "Hg3HfSe2Cl6", "space_group": "P2_1/c", "property": "spin–orbit splittings at the band edges", "method": {"name": "r²SCAN with spin–orbit coupling", "program": "dft", "known_error": "In our tests on 11 semiconductors with no atom heavier than tellurium, r²SCAN's split-off energies were typically 5% under the measured ones (in Carrier and Wei, arXiv:cond-mat/0403409), while its gaps are usually too narrow, and its spin splittings have had only one test against measurement (Sakano et al., arXiv:1205.3005)."}, "notes": ["The bands, and so the gap, were made self-consistent with spin–orbit coupling, with no atom moved.", "The crystal has an inversion, which with time reversal keeps every level twofold, so no band's spins are split.", "Coordinates of k are in the reciprocal axes of the conventional cell.", "The remaining notes are on the crystal's structure and ground state.", "The gap of a halide in r²SCAN+rVV10 is typically 25 to 35% too narrow, by our tests."], "values": {"r²SCAN_gap_without_the_coupling_eV": 3.27, "r²SCAN_gap_with_the_coupling_eV": 3.24, "valence_top_at": "near k = (0.08, 0, −0.5)", "conduction_bottom_at": "zone-boundary point k = (0.5, 0.5, −0.5)", "valence_spin_splitting_meV": 0, "valence_spin_splitting_coefficient_α_eV_Å": 0, "conduction_spin_splitting_meV": 0, "conduction_spin_splitting_coefficient_α_eV_Å": 0}, "structure": {"cell": {"a": 6.525, "b": 7.512, "c": 13.135, "beta": 92.38}, "sites": [["Hg", "2a", 0, 0, 0], ["Hg", "4e", 0.0027, 0.1978, 0.2644], ["Hf", "2d", 0.5, 0, 0.5], ["Se", "4e", 0.1891, 0.539, 0.67], ["Cl", "4e", 0.1804, 0.6462, 0.9417], ["Cl", "4e", 0.3515, 0.0572, 0.6653], ["Cl", "4e", 0.3646, 0.2175, 0.9319]], "relaxed_in": "r²SCAN+rVV10", "starting_structure": "a measured one from the Crystallography Open Database"}, "ground_state": {"method": "r²SCAN+rVV10", "program": "dft", "energy_above_hull_meV_per_atom": 0, "magnetic_order": "none"}, "notes_on_the_results": {"notes": ["Without the coupling, neither edge is a threefold level that lies clear of the other bands, so no split-off energy is given."]}, "run_times": {"this_property": ["r²SCAN single point, 2 runs (24 atoms): 13 s (18 k-points) and 45 s (64 k-points) on 4 vCPUs.", "r²SCAN single point with band energies, 2 runs (24 atoms, 18 k-points): 87 s (bands at 68 k-points) and 91 s (bands at 32 k-points) on 4 vCPUs (Intel Xeon).", "r²SCAN+SOC single point with band energies (24 atoms, 18 k-points, with a search for the band edges over many further k-points): 40 s on 16 vCPUs (AMD EPYC).", "Together these used 26 vCPU-minutes."]}}